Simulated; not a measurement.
{"formula": "Ti2IrGa", "space_group": "Cmmm", "property": "Bader charges", "method": {"name": "r²SCAN, with Bader's analysis of the density", "program": "our DFT code", "known_error": "In our tests on over 100 crystals, our DFT code's and VASP's mean charges of an element differed by 0.01 e in the median, and by about 0.3 e at most, in perchlorates, where our DFT code's match a calculation with all the electrons."}, "notes": ["A Bader charge is not an oxidation state: in a salt it's usually smaller, and in an alloy it also counts how the atoms share the space.", "Our own script averages the atoms' charges, and gives any maximum of the density on a bond between two like atoms of a non-metal or metalloid to those atoms.", "Electrons between the atoms, as in an electride, count as an atom's unless the density has a maximum there.", "The values leave out spin–orbit coupling."], "caution": "The crystal's structure or ground state is in some doubt; see the notes after the results.", "structure": {"cell": {"a": 5.55, "b": 7.543, "c": 2.888}, "sites": [["Ti", "4e", 0.25, 0.25, 0], ["Ir", "2c", 0.5, 0, 0.5], ["Ga", "2d", 0, 0, 0.5]], "relaxed_in": "r²SCAN", "starting_structure": "a calculated one from the Open Quantum Materials Database"}, "values": {"mean_charges_e": {"Ti": 1.27, "Ir": -1.84, "Ga": -0.7}, "mean_basin_volumes_Å3": {"Ti": 10.3, "Ir": 22.8, "Ga": 17.1}}, "ground_state": {"method": "r²SCAN", "program": "our DFT code", "energy_above_hull_meV_per_atom": 35, "magnetic_order": "antiferromagnetic"}, "notes_on_the_results": {"notes": ["The remaining notes are on the crystal's structure and ground state.", "DFT often gives a metal weak moments that the real one lacks, so this one's may not be real."]}, "run_times": {"this_property": ["Our DFT code, r²SCAN single point with Bader charges (8 atoms, 1,764 k-points, spin-polarised): 71 s on 16 vCPUs (AMD EPYC)."]}}